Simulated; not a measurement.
{"formula": "Ti2RhPd", "space_group": "P4/mmm", "property": "plasma frequency and Fermi velocity", "method": {"name": "r²SCAN", "program": "The DFT code and BoltzTraP2 26.3.1", "known_error": "In our tests on 28 metals, its plasma frequencies missed the measured ones by 13% in the median and were mostly too high, most of all in the magnets Fe and FeSn, at 1.7 and 2.6 times the measured."}, "notes": ["BoltzTraP2 interpolated the bands from 765 irreducible k-points. The sums over the Fermi surface are at 300 K, without spin–orbit coupling. The plasma frequency is Drude's, unscreened. All electrons are taken to have one mean free path λ, which isn't calculated. Correlations that make electrons heavier are left out.", "These are the figures of the magnetic order that is given, and can change much with that order.", "The remaining notes are on the crystal's structure and ground state.", "r²SCAN can give a metal moments that are too large, or that the real one lacks, and can choose the wrong order."], "values": {"plasma_frequency_eV": 4.07, "rms_fermi_velocity_1e5_m_per_s": 3.45, "resistivity_times_mean_free_path_1e-16_ohm_m2": 11.6, "lowest_plasma_frequency_eV": 2.98, "highest_plasma_frequency_eV": 4.52, "resistivity_times_mean_free_path_along_best_axis_1e-16_ohm_m2": 9.5, "resistivity_times_mean_free_path_along_worst_axis_1e-16_ohm_m2": 20.6}, "structure": {"cell": {"a": 2.872, "c": 7.332}, "sites": [["Ti", "2g", 0, 0, 0.238], ["Rh", "1c", 0.5, 0.5, 0], ["Pd", "1d", 0.5, 0.5, 0.5]], "relaxed_in": "r²SCAN", "starting_structure": "a calculated one from the Alexandria database"}, "ground_state": {"method": "r²SCAN", "program": "dft", "energy_above_hull_meV_per_atom": 30, "magnetic_order": "antiferromagnetic"}, "notes_on_the_results": {"notes": ["The plasma frequency is 4.52 eV in the ab plane and 2.98 along c, with a root mean square of 4.07. On their own k-mesh, these sums have 0.81 states per eV and atom at the Fermi level.", "The resistivity times λ is 9.50 × 10⁻¹⁶ Ω m² in the ab plane and 20.6 along c, with a harmonic mean of 11.6."]}, "run_times": {"this_property": ["r²SCAN single point with band energies, 5 runs (4 atoms, 3,468 k-points, spin-polarised): from 13 s to 17 s (both of those: bands at 320 k-points) on 16 vCPUs (AMD EPYC), summing to 79 s.", "BoltzTraP2, band interpolation and Boltzmann transport, 3 runs (4 atoms, 14 bands): from 11 s (126 irreducible k-points) to 17 s (765 irreducible k-points) on 4 vCPUs, summing to 39 s.", "Together these used 24 vCPU-minutes."]}}